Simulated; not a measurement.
{"formula": "HfZrAs2Te2", "space_group": "Imm2", "property": "Bader charges", "method": {"name": "r²SCAN, with Bader's analysis of the density", "program": "our DFT code", "known_error": "In our tests on over 100 crystals, our DFT code's and VASP's mean charges of an element differed by 0.01 e in the median, and by about 0.3 e at most, in perchlorates, where our DFT code's match a calculation with all the electrons."}, "notes": ["A Bader charge is not an oxidation state: in a salt it's usually smaller, and in an alloy it also counts how the atoms share the space.", "Our own script averages the atoms' charges, and gives any maximum of the density on a bond between two like atoms of a non-metal or metalloid to those atoms.", "Electrons between the atoms, as in an electride, count as an atom's unless the density has a maximum there.", "The values leave out spin–orbit coupling."], "values": {"mean_charges_e": {"Hf": 1.74, "Zr": 1.68, "As": -0.88, "Te": -0.83}, "mean_basin_volumes_Å3": {"Hf": 14.2, "Zr": 14.4, "As": 25.2, "Te": 31.9}}, "structure": {"cell": {"a": 3.763, "b": 5.68, "c": 13.36}, "sites": [["Hf", "2a", 0, 0, 0], ["Zr", "2a", 0, 0, 0.2492], ["As", "4d", 0, 0.2817, 0.6236], ["Te", "2b", 0, 0.5, 0.3306], ["Te", "2b", 0, 0.5, 0.9212]], "relaxed_in": "r²SCAN", "starting_structure": "a calculated one from the Open Quantum Materials Database"}, "ground_state": {"method": "r²SCAN", "program": "our DFT code", "energy_above_hull_meV_per_atom": 18, "magnetic_order": "none"}, "notes_on_the_results": {"notes": ["The remaining notes are on the crystal's structure and ground state.", "Spin–orbit coupling takes the ground state's density of states at the Fermi level from 0.12 to 0.08 per eV per atom."]}, "run_times": {"this_property": ["Our DFT code, r²SCAN single point with Bader charges (6 atoms, 648 k-points): 39 s on 4 vCPUs (AMD EPYC)."]}}